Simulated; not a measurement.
{"material": "amorphous Al₅₅B₄₅ oxynitride with 21% N", "family": "silicate glasses and oxynitrides", "design": {"base": "B", "second": "Al", "second_percent": 55, "third": null, "third_percent": 0, "fourth": null, "fourth_percent": 0, "nitrogen": 21}, "nominal_atomic_percent": {"Al": 23.33, "B": 19.09, "N": 12.09, "O": 45.49}, "method": "One cell of this glass, which learned potentials quenched from the melt and DFT then relaxed. One cell's values scatter about the glass's. Springs kept the hot anions from pairing. So fast a quench leaves more disorder than a real glass has, and the composition may really crystallise or unmix. VASP then calculated the cells in r²SCAN+rVV10 at one k-point, without spin. A cell counts as relaxed if no force is over 0.15 eV/Å. A learned potential proposes how the ions follow a strain or a field, and directions in which it slides are pinned. That can leave one cell's modulus a fifth too high. The moduli are Voigt's averages, an upper bound. Neighbours are counted within 1.32 times the cation's usual distance to its three nearest anions, and their means are over the cations. The mean bond length averages each kind of bond's median. The formation energy is from the elements' crystals and molecules, whose runs had their own cutoff and k-meshes, with no correction. The electrons' responses are plain r²SCAN's. The spectrum is of independent electrons on a finer mesh, with the empty bands raised by HSE06's shift. Tauc's line is fitted where α is 30,000 to 200,000 per cm, and no gap is given where it ends well below the cells' lowest transitions. The index is at 633 nm, from ε∞ in a finite field, with that spectrum's dispersion.", "check_against_measurements": {"summary": "Against measurements on dense films and bulk glasses of oxides and oxynitrides, this method's mean error, and its root-mean-square error in a change, were: density 1% low and 5% (45 cases); Young's modulus 18% low and 21% (29 cases); index 1% high and 3% (34 cases); dielectric constant κ 3% low and 37% (76 cases); Tauc gap 13% low and 23% (31 cases, and 1 with no value). Over amorphous materials of all sorts, they were 1% high and 2% for 50 bond lengths, and 1% high and 13% for 53 coordination numbers. No formation energy or thermal conductivity was compared.", "properties": {"density": {"bar": "met", "least_change_taken_as_resolved": "12%"}, "Young's modulus": {"bar": "missed, with an error in a change of 21% (23% among films), against a bar of 11% and 64% for predicting no change", "least_change_taken_as_resolved": "26%"}, "refractive index": {"bar": "missed, with an error in a change of 4.1% among films, against a bar of 3.5% and 19% for predicting no change", "least_change_taken_as_resolved": "7%"}, "dielectric constant κ": {"bar": "missed, with an error in a change of 37% (45% among films), against a bar of 15% and 90% for predicting no change", "least_change_taken_as_resolved": "57%"}, "Tauc gap": {"bar": "missed, with an error in a change of 23%, against a bar of 9% and 39% for predicting no change", "least_change_taken_as_resolved": "26%"}, "mean bond length": {"bar": "missed, with an error in a change of 2.7% among films, against a bar of 2% and 22% for predicting no change", "least_change_taken_as_resolved": "4%"}, "mean coordination number": {"bar": "missed, with an error in a change of 13% (15% among films), against a bar of 10% and 69% for predicting no change", "least_change_taken_as_resolved": "17%"}}}, "atoms_in_the_cell": {"Al": 23, "B": 19, "N": 12, "O": 45}, "density_g_per_cm3": 2.85, "youngs_modulus_gpa": 127.683, "mean_coordination": 3.857, "mean_bond_length_angstrom": 1.676, "formation_energy_ev_per_atom": -2.488, "bulk_modulus_gpa": 100.218, "shear_modulus_gpa": 49.58, "failures": [], "structure_from_the_learned_potential": {"cubic_cell_side_angstrom": 9.985, "positions_angstrom": {"Al": [[3.627, 8.769, 9.113], [9.183, 3.061, 0.291], [3.926, 5.829, 7.623], [7.963, 6.741, 9.074], [1.648, 5.022, 5.699], [9.064, 7.821, 6.601], [8.866, 0.16, 4.018], [6.073, 3.539, 1.506], [3.426, 3.948, 1.141], [9.337, 8.066, 1.715], [1.114, 1.401, 2.135], [0.936, 6.481, 8.148], [6.051, 9.217, 1.48], [2.339, 6.711, 3.06], [3.738, 1.303, 0.251], [7.523, 2.174, 6.292], [5.508, 6.44, 9.969], [8.463, 4.806, 6.095], [6.644, 1.629, 9.304], [0.789, 1.411, 5.458], [8.598, 5.52, 1.985], [5.718, 6.213, 2.86], [0.706, 0.282, 9.454]], "B": [[6.455, 8.33, 7.663], [6.371, 4.473, 7.99], [5.685, 6.78, 5.621], [7.379, 3.781, 3.535], [2.903, 0.339, 5.182], [4.323, 3.239, 8.704], [4.382, 9.174, 3.774], [4.266, 9.133, 6.592], [2.922, 9.088, 1.878], [1.385, 7.672, 0.618], [1.865, 8.742, 6.67], [5.823, 2.126, 4.181], [1.171, 4.2, 1.802], [3.423, 2.783, 4.702], [8.477, 0.478, 1.232], [8.396, 0.077, 7.78], [3.903, 5.21, 4.749], [8.836, 7.262, 4.373], [0.352, 3.287, 7.496]], "N": [[7.832, 8.848, 7.364], [9.668, 1.287, 0.818], [7.002, 4.819, 2.592], [3.109, 8.635, 7.289], [3.091, 4.107, 5.108], [4.909, 4.322, 8.033], [9.764, 4.228, 1.612], [4.123, 9.535, 5.199], [7.285, 3.879, 7.081], [3.354, 8.395, 3.031], [8.371, 9.531, 2.327], [2.592, 1.665, 4.907]], "O": [[9.16, 6.39, 7.875], [4.156, 6.949, 8.977], [1.521, 6.279, 4.539], [2.604, 0.469, 1.792], [0.388, 1.026, 3.652], [4.975, 1.984, 8.868], [4.466, 6.013, 5.798], [8.795, 6.896, 3.104], [0.158, 4.322, 6.433], [0.971, 2.23, 7.014], [4.622, 2.688, 4.0], [9.094, 8.54, 4.824], [4.936, 4.995, 1.017], [7.243, 0.422, 0.517], [2.207, 5.142, 1.906], [5.348, 9.236, 7.47], [1.865, 2.96, 1.773], [5.448, 9.682, 3.09], [2.198, 5.613, 7.298], [1.001, 7.415, 2.025], [0.814, 7.939, 7.032], [5.868, 7.382, 1.526], [8.895, 1.236, 5.504], [4.12, 5.679, 3.489], [0.339, 8.704, 0.264], [6.267, 1.559, 5.286], [4.595, 2.523, 1.381], [7.324, 2.993, 0.285], [2.702, 8.315, 0.689], [6.572, 7.84, 9.094], [4.75, 9.724, 0.287], [8.679, 6.435, 5.454], [1.398, 6.601, 9.741], [8.135, 3.836, 4.626], [3.156, 3.277, 9.455], [6.196, 6.971, 4.413], [2.458, 0.467, 9.225], [6.791, 5.394, 9.021], [6.18, 7.09, 6.836], [9.697, 0.23, 8.059], [8.533, 6.765, 0.724], [9.863, 3.534, 8.727], [7.569, 1.255, 7.871], [6.772, 2.54, 3.136], [1.65, 9.692, 5.671]]}}, "structure_relaxed_by_dft": {"cubic_cell_side_angstrom": 9.995, "positions_angstrom": {"Al": [[3.648, 8.781, 9.115], [9.179, 3.062, 0.291], [3.942, 5.827, 7.618], [7.977, 6.742, 9.094], [1.649, 5.024, 5.71], [9.077, 7.823, 6.616], [8.886, 0.165, 4.051], [6.071, 3.544, 1.503], [3.426, 3.958, 1.135], [9.364, 8.079, 1.728], [1.123, 1.399, 2.147], [0.944, 6.489, 8.156], [6.037, 9.22, 1.464], [2.347, 6.711, 3.062], [3.733, 1.314, 0.252], [7.516, 2.148, 6.319], [5.513, 6.445, 9.966], [8.474, 4.788, 6.079], [6.631, 1.597, 9.338], [0.797, 1.425, 5.469], [8.606, 5.538, 1.99], [5.719, 6.229, 2.853], [0.696, 0.295, 9.473]], "B": [[6.468, 8.335, 7.668], [6.391, 4.47, 7.994], [5.694, 6.787, 5.62], [7.393, 3.789, 3.519], [2.898, 0.34, 5.17], [4.328, 3.251, 8.704], [4.401, 9.18, 3.777], [4.257, 9.159, 6.607], [2.936, 9.086, 1.888], [1.401, 7.685, 0.617], [1.846, 8.78, 6.685], [5.836, 2.113, 4.161], [1.163, 4.204, 1.796], [3.431, 2.787, 4.696], [8.493, 0.476, 1.26], [8.392, 0.067, 7.791], [3.907, 5.207, 4.744], [8.839, 7.266, 4.388], [0.37, 3.286, 7.515]], "N": [[7.835, 8.852, 7.367], [9.668, 1.294, 0.83], [7.004, 4.833, 2.588], [3.085, 8.714, 7.317], [3.091, 4.106, 5.11], [4.924, 4.326, 8.031], [9.769, 4.238, 1.61], [4.116, 9.546, 5.204], [7.291, 3.869, 7.078], [3.382, 8.386, 3.031], [8.427, 9.549, 2.355], [2.597, 1.664, 4.887]], "O": [[9.178, 6.404, 7.897], [4.164, 6.956, 8.966], [1.525, 6.278, 4.542], [2.608, 0.457, 1.826], [0.371, 1.075, 3.666], [4.972, 1.988, 8.882], [4.467, 6.016, 5.798], [8.819, 6.9, 3.116], [0.161, 4.321, 6.441], [1.002, 2.238, 7.024], [4.639, 2.702, 4.005], [9.091, 8.547, 4.847], [4.941, 5.002, 1.008], [7.24, 0.403, 0.549], [2.21, 5.144, 1.914], [5.342, 9.228, 7.491], [1.859, 2.96, 1.754], [5.454, 9.706, 3.076], [2.212, 5.63, 7.3], [1.021, 7.429, 2.031], [0.812, 7.947, 7.044], [5.868, 7.392, 1.515], [8.91, 1.233, 5.548], [4.134, 5.671, 3.481], [0.35, 8.724, 0.273], [6.298, 1.545, 5.261], [4.586, 2.53, 1.38], [7.319, 2.98, 0.283], [2.724, 8.323, 0.682], [6.582, 7.839, 9.101], [4.752, 9.75, 0.274], [8.685, 6.434, 5.472], [1.402, 6.609, 9.751], [8.156, 3.84, 4.604], [3.16, 3.308, 9.456], [6.196, 6.989, 4.404], [2.439, 0.503, 9.272], [6.809, 5.39, 9.036], [6.188, 7.086, 6.839], [9.692, 0.234, 8.086], [8.546, 6.783, 0.734], [9.885, 3.528, 8.748], [7.55, 1.238, 7.898], [6.773, 2.547, 3.104], [1.63, 9.713, 5.669]]}}, "run_times": ["melt and quench on the learned potential PET-MAD-S 1.6 (with VASP's single points, to correct its pressure), 6 runs (99 atoms): 3,147 to 8,030 s each on 4 vCPUs (AMD EPYC, Intel Xeon).", "r²SCAN+rVV10 relaxation in VASP, 6 runs (99 atoms): 246 to 1,163 s each on 16 vCPUs (AMD EPYC).", "r²SCAN response to a field in VASP, 4 runs (99 atoms): 696 to 926 s each on 16 vCPUs (AMD EPYC).", "r²SCAN+rVV10 force constants in VASP, 4 runs (99 atoms): 444 to 680 s each on 16 vCPUs (AMD EPYC).", "r²SCAN+rVV10 elastic constants in VASP, 5 runs (99 atoms): 551 to 882 s each on 16 vCPUs (AMD EPYC, Intel Xeon).", "HSE06 levels in VASP, 4 runs (99 atoms): 90 to 156 s each on 16 vCPUs (AMD EPYC).", "r²SCAN optical spectrum in VASP, 4 runs (99 atoms): 319 to 398 s each on 16 vCPUs (AMD EPYC).", "r²SCAN+rVV10 elastic constants in VASP, with no result: 574 s on 16 vCPUs (AMD EPYC).", "r²SCAN response to a field in VASP (again, by damped steps, as the Born charges had missed their sum rule) (99 atoms): 897 s on 16 vCPUs (AMD EPYC)."]}